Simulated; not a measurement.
{"formula": "BiSAt", "space_group": "P2_1/m", "property": "orbital make-up of the electronic states", "method": {"name": "r²SCAN+rVV10, with Löwdin's projections of the states", "program": "our DFT code", "known_error": "In our tests on 61 crystals, our DFT code and VASP agreed within 0.05 eV on a centre and 1 point on a share nine times in ten, but another choice of orbitals often changes a share by 10 to 60% of itself, and typically moves a centre by 0.1 eV, or by 0.3 for an early metal's d and 0.7 for a metal's p."}, "notes": ["Our DFT code projects the states on free atoms' orbitals, made orthogonal by Löwdin's method, and our own script averages over energy, so counts and shares are approximate.", "A shell's centre is the mean energy of the middle 80% of its filled states, over all its element's atoms, and its marks are the means around their 10% and 90% points. Its count includes its share of the bonds, so a formally empty shell has one too.", "Energies are from the valence-band top, and states are counted down to −17 eV. A shell may have gaps between its marks, so its centre is a mean and needn't be a level. Weight in a distant band can pull a mark far out, and the centre too.", "The shares of the highest filled and the lowest empty state are means over any states that are degenerate with them. Those within 0.3 eV can differ, since a flatter band nearby can outweigh that state.", "The rest of the states lies in shells that aren't named, such as most elements' outer s, or in no orbital, as between the atoms.", "These states are calculated without spin–orbit coupling, which would split At 6p and Bi 6p, and could mix or swap the make-up of the band edges.", "The remaining notes are on the crystal's structure and ground state.", "Nearly all the compounds of At from which the hull is built are copies of like elements' compounds, so a missing competing phase is likelier than usual.", "Spin–orbit coupling, left out unless a result names it, is strong in At. In our r²SCAN tests it raised four astatides' formation energies by 0.2 eV per At atom, lowered KAtF₄'s by as much, and narrowed the astatides' gaps by up to 0.9 eV.", "The ground state's two gaps alone don't show whether spin–orbit coupling has inverted the bands.", "Without spin–orbit coupling, the gap in r²SCAN+rVV10 of a compound of Pb, Bi or Po can be far wider than the real one, as it is in PbTe and Bi₂Te₃.", "With spin–orbit coupling a gap in r²SCAN+rVV10 is usually too narrow, unless the bands are inverted, so it needn't be nearer the real one than the gap without."], "caution": "The crystal's structure or ground state is in some doubt; see the notes after the results.", "values": {"filled_shells": {"Bi 6s": {"electrons_per_atom": 2.0, "centre_eV": -9.92, "lower_mark_eV": -13.4, "upper_mark_eV": -3.5}, "Bi 6p": {"electrons_per_atom": 2.3, "centre_eV": null, "lower_mark_eV": null, "upper_mark_eV": -1.6}, "S 3p": {"electrons_per_atom": 4.6, "centre_eV": -2.04, "lower_mark_eV": -4.7, "upper_mark_eV": -0.4}, "At 6p": {"electrons_per_atom": 5.2, "centre_eV": -1.44, "lower_mark_eV": -3.3, "upper_mark_eV": -0.3}}, "shares_within_0.3_eV_of_the_valence_band_top_percent": {"At 6p": 52, "S 3p": 36, "Bi 6s": 9, "Bi 6p": 1, "the rest": 1}, "shares_within_0.3_eV_of_the_conduction_band_bottom_percent": {"Bi 6p": 69, "At 6p": 14, "S 3p": 2, "the rest": 15}, "shares_of_the_highest_filled_state_percent": {"At 6p": 50, "S 3p": 38, "Bi 6s": 10, "Bi 6p": 1, "the rest": 1}, "shares_of_the_lowest_empty_state_percent": {"Bi 6p": 73, "At 6p": 10, "the rest": 17}}, "structure": {"cell": {"a": 7.373, "b": 4.192, "c": 7.06, "beta": 95.75}, "sites": [["Bi", "2e", 0.2211, 0.25, 0.0113], ["S", "2e", 0.9058, 0.25, 0.7892], ["At", "2e", 0.6223, 0.25, 0.2951]], "relaxed_in": "r²SCAN+rVV10", "starting_structure": "a guess, made by putting other elements into another crystal's structure, with its cell estimated from like compounds, by learned potentials and a fit to DFT's volumes"}, "ground_state": {"method": "r²SCAN+rVV10", "program": "our DFT code", "energy_above_hull_meV_per_atom": 25, "magnetic_order": "none"}, "notes_on_the_results": {"notes": ["Part of Bi 6p lies far down, among the s bands, which pull its lower mark down to −10.6 eV, and can pull its centre too, which comes out at −3.58 eV, so neither is given as a value.", "The remaining notes are on the crystal's structure and ground state.", "The crystal lies 25 meV per atom above another structure of this formula, one built by analogy with a form of BiSI, in space group Pnma."]}, "run_times": {"this_property": ["Our DFT code, r²SCAN+rVV10 single point with density of states (6 atoms, 96 k-points, 832-point k-mesh for the density of states): 26 s on 16 vCPUs (Intel Xeon)."]}}